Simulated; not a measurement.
{"formula": "Ta2Fe3Ru", "space_group": "P6_3/mmc", "property": "magnetocrystalline anisotropy and orbital moments", "method": {"name": "r²SCAN with spin–orbit coupling, in the projected form, by second variation, summed by tetrahedra, without the spins' canting", "program": "dft", "known_error": "On 20 ferromagnetic metals in our tests, given their measured structures and orders, it had the measured easy direction for 16 and the anisotropy constant within a factor of two for 10, but another order can reverse its sign. r²SCAN has no unique form for spins that can tilt. On 60 random magnets with small cells, in the DFT code but with smearing, older PAW data and coarser k-meshes, the spin–orbit part in its multicollinear form, which we trust less, differed from the projected form's by a median of 21%, and had the other sign for 6."}, "notes": ["With so heavy an element, second variation can be a third off a self-consistent result.", "The anisotropy is for 0 K, and includes the dipolar energy. We haven't tested the orbital moments against measurements.", "The remaining notes are on the crystal's structure and ground state.", "r²SCAN puts the magnetic metals Cr, Fe and Co too low in energy beside many of their compounds, so one that has been made can seem unstable, most of all where that element is among its competing phases.", "r²SCAN can give a metal moments that are too large, or that the real one lacks, and can choose the wrong order."], "structure": {"cell": {"a": 4.875, "c": 8.124}, "sites": [["Ta", "4f", "1/3", "2/3", 0.06], ["Fe", "6h", 0.8276, 0.6552, 0.25], ["Ru", "2a", 0, 0, 0]], "relaxed_in": "r²SCAN", "starting_structure": "a calculated one from the Alexandria database"}, "values": {"anisotropy_constant_MJ_per_m3": -7.18, "anisotropy_energy_meV_per_magnetic_atom": -1.2, "easy_plane_at_right_angles_to": "c", "direction_is_clear_of_the_k_point_error": true, "orbital_moments_μB": {"spins along c": {"Fe": 0.061}, "spins along a": {"Fe": 0.088}}}, "ground_state": {"method": "r²SCAN", "program": "dft", "energy_above_hull_meV_per_atom": 55, "magnetic_order": "antiferromagnetic"}, "notes_on_the_results": {"notes": ["In the calculated order, spins are parallel out to 4.22 Å, and opposed in all of the Fe–Fe pairs at 4.31 Å and in none at 4.88 Å. The real crystal's pattern can be another.", "Spin–orbit coupling is added to the collinear state by second variation. In r²SCAN the spin moments within atomic spheres are Fe ±2.53 μB.", "The spins lie in the plane at right angles to c. Along c they cost 1.25 meV per magnetic atom more, so K = −7.18 MJ/m³, to within about 0.43 from the k-points and how they are summed.", "In meV per magnetic atom, the energy along a less that along c is made of −0.97 from spin–orbit coupling in second variation with smearing, −0.15 from removing the smearing and −0.13 from the dipolar fields between the atoms (without a sample's shape). Half the change in each element's spin–orbit energy is Ta −0.69, Fe −0.10, Ru −0.07. That splits what two elements cause together equally between them, and would add up to the first part if second order were exact.", "Orbital moments are means over a site's atoms, projected on orthogonalised (Löwdin) atomic orbitals, in second variation, and positive where parallel to the atom's spin.", "The dipolar part is summed over the spin density of the run without spin–orbit coupling. It leaves out each atom's field on itself, taking an atom to be all the points that lie nearest to it.", "In its projected form, r²SCAN sees the spin density only along the direction that is being tested, so a tilt of the spins away from that direction has no exchange field. Symmetry lets the spins cant when they lie along some of these directions. The projected form leaves out the energy of that canting, which can exceed the whole anisotropy, and reverse its sign.", "The finest k-mesh has 8,640 points. The directions' energies are summed on it by tetrahedra, which have no smearing but converge more slowly with the k-mesh. The density, the spin and orbital moments and the elements' shares have a Gaussian smearing of 0.1 eV. The PAW data and the cutoff, of 561 eV, are the defaults of the DFT code."]}, "run_times": {"this_property": ["r²SCAN single point (12 atoms, 320 k-points, spin-polarised): 26 s on 8 vCPUs (Intel Xeon).", "NumPy and SciPy, dipolar sum over the spin density: 4 s on 8 vCPUs (Intel Xeon).", "r²SCAN single point with force-theorem magnetic anisotropy, continued from the converged state, 2 runs (12 atoms, 320 k-points, spin-polarised): 6.0 min (2,560-point k-mesh for the non-self-consistent bands) and 12 min (8,640-point k-mesh for the non-self-consistent bands) on 8 vCPUs (Intel Xeon).", "Together these used 2.5 vCPU-hours."]}}